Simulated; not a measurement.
{"formula": "Ca3SiO5", "space_group": "R3m", "property": "effective masses", "method": {"name": "r²SCAN without spin–orbit coupling or phonons, as the bare bands' conductivity masses, averaged over each edge's carriers at 300 K", "program": "The DFT code and BoltzTraP2 26.3.1"}, "notes": ["A carrier's mass is the harmonic mean over directions.", "The distance to the next band is the least at one k-point, among the states within 0.1 eV of the edge.", "The remaining notes are on the crystal's structure and ground state.", "The gap in r²SCAN is typically 20 to 30% too narrow, by our tests."], "caution": "Some of these results are doubtful; see the notes after them.", "structure": {"cell": {"a": 7.028, "c": 25.458}, "sites": [["Ca", "9b", 0.158, 0.842, 0], ["Ca", "9b", 0.1745, 0.8255, 0.5463], ["Ca", "9b", 0.1749, 0.8251, 0.7792], ["Si", "3a", 0, 0, 0.2274], ["Si", "3a", 0, 0, 0.4492], ["Si", "3a", 0, 0, 0.6608], ["O", "3a", 0, 0, 0.0657], ["O", "3a", 0, 0, 0.291], ["O", "3a", 0, 0, 0.3862], ["O", "3a", 0, 0, 0.5955], ["O", "3a", 0, 0, 0.8141], ["O", "3a", 0, 0, 0.9413], ["O", "9b", 0.1256, 0.8744, 0.6833], ["O", "9b", 0.2061, 0.7939, 0.8748], ["O", "9b", 0.2084, 0.7916, 0.1393]], "relaxed_in": "r²SCAN", "starting_structure": "a calculated one from the Materials Project"}, "values": {"electron_mass_mₑ": 0.54, "electron_masses_by_direction_mₑ": {"in the ab plane": 0.53, "along c": 0.56}, "electron_density_of_states_mass_mₑ": 0.53, "effective_density_of_conduction_states_at_300_K_per_cm3": 9.7e+18, "conduction_bottom_at": "Γ", "distance_to_the_next_conduction_band_eV": 1.28, "hole_mass_mₑ": 3.6, "hole_masses_by_direction_mₑ": {"in the ab plane": 13, "along c": 1.5}, "hole_density_of_states_mass_mₑ": 4.7, "effective_density_of_valence_states_at_300_K_per_cm3": 2.6e+20, "valence_top_at": "Γ", "distance_to_the_next_valence_band_eV": 0.07}, "ground_state": {"method": "r²SCAN", "program": "dft", "energy_above_hull_meV_per_atom": 60, "magnetic_order": "none"}, "notes_on_the_results": {"notes": ["The remaining notes are on the crystal's structure and ground state.", "Another structure of this formula, one from the Materials Project in space group P-1, lies 44 meV per atom below the crystal."], "on_the_method": {"known_error": "We have no test on bands as narrow as its holes', whose masses depend strongly on the functional, and whose real carriers often hop as small polarons, while in our tests the electrons' masses of 12 semiconductors were 8% off HSE06's."}}, "run_times": {"this_property": ["r²SCAN single point with band energies, 5 runs (27 atoms, 36 k-points): from 21 s (bands at 28 k-points) to 1.9 min (bands at 320 k-points) on 16 vCPUs, summing to 5.1 min.", "BoltzTraP2, band interpolation and Boltzmann transport (27 atoms, 7 bands, 233 irreducible k-points): 5 s on 4 vCPUs (Intel Xeon).", "Together these used 82 vCPU-minutes."]}}